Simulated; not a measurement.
{"formula": "ZnGeAs2", "space_group": "I-42d", "property": "shifts of the vibrations at Γ with pressure", "method": {"name": "harmonic modes at Γ, from force constants by perturbation theory in r²SCAN, in cells with 2% less and more volume, with the shape and atoms relaxed", "program": "The DFT code, with our own scripts for the modes and their slopes", "known_error": "In our tests on 14 insulators without moments, half of 62 measured slopes, all under 10 cm⁻¹ per GPa, were met within 0.4, and nine in ten within 1.1."}, "notes": ["A Grüneisen parameter is −d ln ν/d ln V, and a slope is that times the frequency over the bulk modulus, both at zero pressure and 0 K.", "In our tests, two codes' Grüneisen parameters differed by up to 0.15 for lines above 170 cm⁻¹, and mostly by up to 0.4 for those from 90 to 150, and none under 90 was compared. For a line near 90 cm⁻¹ that pressure softens fast, they were −5.9 and −4.4.", "Polar modes are taken at their transverse frequencies."], "caution": "The crystal's structure or ground state is in some doubt; see the notes after the results.", "values": {"highest_mode_slope_cm-1_per_GPa": 4.7, "highest_mode_gruneisen_parameter": 1.21, "least_gruneisen_parameter_of_modes_from_50_cm-1": -1.1, "modes": [{"frequency_cm-1": 75, "symmetry": "E", "allowed_in": "Raman and infrared", "gruneisen_parameter": -1.1, "slope_cm-1_per_GPa": -1.1, "kinetic_energy_and_motion": "Zn 44%, As 43%"}, {"frequency_cm-1": 98, "symmetry": "B2", "allowed_in": "Raman and infrared", "gruneisen_parameter": 0.2, "slope_cm-1_per_GPa": 0.3, "kinetic_energy_and_motion": "Zn 39%, As 33%, Ge 28%"}, {"frequency_cm-1": 103, "symmetry": "B1", "allowed_in": "Raman", "gruneisen_parameter": 0.2, "slope_cm-1_per_GPa": 0.3, "kinetic_energy_and_motion": "Zn 49%, As 31%, Ge 20%"}, {"frequency_cm-1": 110, "symmetry": "E", "allowed_in": "Raman and infrared", "gruneisen_parameter": 0.0, "slope_cm-1_per_GPa": 0.0, "kinetic_energy_and_motion": "As 47%, Ge 34%, Zn 19%"}, {"frequency_cm-1": 186, "symmetry": "E", "allowed_in": "Raman and infrared", "gruneisen_parameter": 1.54, "slope_cm-1_per_GPa": 4.1, "kinetic_energy_and_motion": "Zn 67%, Ge 25%; stretches Zn–As"}, {"frequency_cm-1": 194, "symmetry": "A2", "allowed_in": "neither Raman nor infrared", "gruneisen_parameter": 1.32, "slope_cm-1_per_GPa": 3.7, "kinetic_energy_and_motion": "As 100%"}, {"frequency_cm-1": 195, "symmetry": "A1", "allowed_in": "Raman", "gruneisen_parameter": 1.3, "slope_cm-1_per_GPa": 3.6, "kinetic_energy_and_motion": "As 100%"}, {"frequency_cm-1": 215, "symmetry": "A2", "allowed_in": "neither Raman nor infrared", "gruneisen_parameter": 1.27, "slope_cm-1_per_GPa": 3.9, "kinetic_energy_and_motion": "As 100%"}, {"frequency_cm-1": 222, "symmetry": "B1", "allowed_in": "Raman", "gruneisen_parameter": 1.15, "slope_cm-1_per_GPa": 3.7, "kinetic_energy_and_motion": "Zn 49%, Ge 34%, As 17%; stretches Zn–As"}, {"frequency_cm-1": 232, "symmetry": "E", "allowed_in": "Raman and infrared", "gruneisen_parameter": 1.83, "slope_cm-1_per_GPa": 6.1, "kinetic_energy_and_motion": "As 57%, Zn 42%; stretches Zn–As"}, {"frequency_cm-1": 244, "symmetry": "B2", "allowed_in": "Raman and infrared", "gruneisen_parameter": 1.51, "slope_cm-1_per_GPa": 5.3, "kinetic_energy_and_motion": "As 62%, Zn 37%; stretches Zn–As"}, {"frequency_cm-1": 257, "symmetry": "E", "allowed_in": "Raman and infrared", "gruneisen_parameter": 1.54, "slope_cm-1_per_GPa": 5.6, "kinetic_energy_and_motion": "As 49%, Ge 49%; stretches Ge–As"}, {"frequency_cm-1": 260, "symmetry": "B1", "allowed_in": "Raman", "gruneisen_parameter": 1.48, "slope_cm-1_per_GPa": 5.5, "kinetic_energy_and_motion": "As 52%, Ge 46%; stretches Ge–As"}, {"frequency_cm-1": 268, "symmetry": "B2", "allowed_in": "Raman and infrared", "gruneisen_parameter": 1.33, "slope_cm-1_per_GPa": 5.1, "kinetic_energy_and_motion": "As 53%, Ge 46%; stretches Ge–As"}, {"frequency_cm-1": 272, "symmetry": "E", "allowed_in": "Raman and infrared", "gruneisen_parameter": 1.21, "slope_cm-1_per_GPa": 4.7, "kinetic_energy_and_motion": "Ge 52%, As 44%; stretches Ge–As"}], "bulk_modulus_GPa": 70, "percent_change_of_axes_for_1_percent_of_volume": {"a": 0.34, "c": 0.33}}, "structure": {"cell": {"a": 5.673, "c": 11.199}, "sites": [["Zn", "4a", 0, 0, 0], ["Ge", "4b", 0, 0, 0.5], ["As", "8d", 0.2511, 0.25, 0.125]], "relaxed_in": "r²SCAN", "starting_structure": "a measured one from the Crystallography Open Database"}, "ground_state": {"method": "r²SCAN", "program": "dft", "energy_above_hull_meV_per_atom": 0, "magnetic_order": "none"}, "notes_on_the_results": {"notes": ["A separate calculation of its harmonic spectrum, by frozen waves, found no imaginary mode at its own wavevectors.", "The remaining notes are on the crystal's structure and ground state.", "Only estimates put some other structures of this formula higher, so one may still be lower. They rest partly on a stored DFT result in the DFT code's r²SCAN+rVV10, shifted by a fit to the scale of the DFT code's r²SCAN, and partly on a structure that a learned potential relaxed, and DFT didn't.", "At its size, the gap in r²SCAN is typically 20 to 40% too narrow, by our tests, and can be under half the real one."]}, "run_times": {"this_property": ["r²SCAN relaxation in a fixed cell, 5 runs (8 atoms, 200 k-points): from 11 s (1 step) to 19 s (3 steps) on 4 vCPUs (AMD EPYC), summing to 74 s.", "r²SCAN DFPT Γ-point phonons with their ground state, 3 runs (8 atoms, 200 k-points): 20 to 38 s each on 16 vCPUs (AMD EPYC), summing to 86 s.", "Together these used 28 vCPU-minutes."]}}